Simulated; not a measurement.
{"formula": "Ba3Au8Bi3", "space_group": "C2/m", "property": "Mössbauer parameters", "of": {"nucleus": "197Au"}, "method": {"name": "r²SCAN+rVV10", "program": "dft", "known_error": "Those of linear gold(I) were 11 to 38% too small, and those of square-planar gold(III) up to 1.9 mm/s off, most of all where the measured one is near zero."}, "notes": ["Spin–orbit coupling is left out, which can move the gradients at and beside Au and Bi. In our tests it moved some heavy elements' by next to nothing, and Bi's in Bi₂Se₃ by over half.", "The line was fitted to shifts from −1.47 to +2.45 mm/s, so one outside that range may be further off."], "values": {"sites": {"Au1": {"isomer_shift_mm_per_s": null, "quadrupole_splitting_mm_per_s": 3.22, "Vzz_1e21_V_per_m2": 29.6, "asymmetry": 0.39, "Vzz_axis": "at 77° to its shortest bond (to Au)"}, "Au2": {"isomer_shift_mm_per_s": null, "quadrupole_splitting_mm_per_s": -1.18, "Vzz_1e21_V_per_m2": -10.4, "asymmetry": 0.64, "Vzz_axis": "along b"}, "Au3": {"isomer_shift_mm_per_s": null, "quadrupole_splitting_mm_per_s": 3.14, "Vzz_1e21_V_per_m2": 29.5, "asymmetry": 0.14, "Vzz_axis": "at 88° to its shortest bond (to Au)"}, "Au4": {"isomer_shift_mm_per_s": null, "quadrupole_splitting_mm_per_s": 1.26, "Vzz_1e21_V_per_m2": 11.3, "asymmetry": 0.57, "Vzz_axis": "at 58° to its shortest bond (to Au)"}}}, "structure": {"cell": {"a": 17.991, "b": 4.756, "c": 10.231, "beta": 123.76}, "sites": [["Ba", "2a", 0, 0, 0], ["Ba", "4i", 0.3037, 0, 0.3428], ["Au", "4i", 0.117, 0, 0.378], ["Au", "4i", 0.1316, 0, 0.8435], ["Au", "4i", 0.3568, 0, 0.7286], ["Au", "4i", 0.4926, 0, 0.2924], ["Bi", "2c", 0, 0, 0.5], ["Bi", "4i", 0.3262, 0, 0.9726]], "relaxed_in": "r²SCAN+rVV10", "starting_structure": "a calculated one from the Alexandria database"}, "ground_state": {"method": "r²SCAN+rVV10", "program": "dft", "energy_above_hull_meV_per_atom": 66, "magnetic_order": "none"}, "notes_on_the_results": {"notes": ["The parameters are for atoms at rest. Velocities are for the γ ray of 77.3 keV. The splitting has the sign of eQVzz, for the ground level's tabulated quadrupole moment Q of +547 mb (Stone, IAEA, INDC(NDS)-0833, 2021). A site's number counts its element's sites in the structure's order.", "At Au1 the isomer shift comes out as +4.44 mm/s.", "At Au2 the isomer shift comes out as +2.11 mm/s.", "At Au3 the isomer shift comes out as +3.85 mm/s.", "At Au4 the isomer shift comes out as +1.51 mm/s.", "By Löwdin's projections in the DFT code, Au1's d orbitals hold 9.72 electrons, and dxy + dx²−y² − (dxz + dyz)/2 − dz² is −0.02, with z along the axis of Vzz; Au3's d orbitals hold 9.71 electrons, and dxy + dx²−y² − (dxz + dyz)/2 − dz² is −0.03, with z along the axis of Vzz; Au4's d orbitals hold 9.75 electrons, and dxy + dx²−y² − (dxz + dyz)/2 − dz² is 0.00, with z along the axis of Vzz. These counts move charge from anions to cations, so they compare only between sites with like neighbours, and to about 0.03 electron. A positive imbalance makes Vzz more positive, but uneven p orbitals, which aren't counted, often outweigh it.", "The isomer shift is against a source in Pt, from the density at the nucleus by a straight line that is fitted to the measured shifts of 12 sites. It misses those by nearly a fifth of their range, so the shift isn't given as a value."]}, "run_times": {"this_property": ["r²SCAN+rVV10 single point with electric field gradients (14 atoms, 540 k-points): 41 s on 16 vCPUs (Intel Xeon).", "r²SCAN+rVV10 single point with electric field gradients on a coarser k-mesh as a check (14 atoms, 288 k-points): 2.4 min on 4 vCPUs (Intel Xeon).", "r²SCAN+rVV10 single point (14 atoms, 288 k-points): 36 s on 16 vCPUs (AMD EPYC).", "Together these used 30 vCPU-minutes."]}}